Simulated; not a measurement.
{"molecule": "HfCp2(OH)", "what": "The cross section and rate for the ionisation of bis(cyclopentadienyl)(hydroxo)hafnium by electrons, with its polarisability, in the gas", "formula": "C10H11HfO", "ligands": {"Cp": "cyclopentadienyl", "OH": "hydroxo"}, "about": "Each species is calculated as one molecule in vacuum, in its lowest form found. Molecules are chosen to fill series, and some have never been made.", "series": ["The ions of Hf(OH)X2, in the gas", "The ions of HfCp2X, in the gas", "The ions of HfCpₙ(OH), in the gas", "The ions of HfCp₃₋ₙ(OH)ₙ, in the gas", "The ions of HfCp2(OH)ₙ, in the gas"], "method": {"structure": "The lowest form found of the neutral, a doublet, from starts that the learned potential OrbMol-v2 proposed. It was relaxed in ωB97X-D3(BJ), in PySCF.", "cross_section": "The binary-encounter-Bethe (BEB) model of Kim and Rudd (Phys. Rev. A 50, 3954), a formula with no fitted constant, on the binding and kinetic energies of Hartree–Fock orbitals from PySCF 2.15.1. Those are in def2-TZVP. The level with the largest share (99%) of the orbital that ωB97X-D3(BJ)'s ion lacks is moved to ωB97M-V's vertical ionisation energy, as is any that lies above that, and the others keep Hartree–Fock's energies, which are often too deep. The rates depend strongly on those levels, so they're rougher than the peak. It's the total over all the ions that a collision gives, but leaves out excitation followed by autoionisation. Orbitals of like energies are listed together. Atoms beyond Ne have that basis uncontracted, and SBKJC core potentials, after Huo and Kim (Chem. Phys. Lett. 319, 576). Ionisation from those cores is left out.", "on_G₀W₀'s_levels": "The same sum, on ωB97X-D3(BJ)'s orbitals in that basis, with their binding energies from PySCF's G₀W₀ (density-fitted, by analytic continuation), and with no level moved. Each estimates a band of the photoelectron spectrum, without spin–orbit coupling, though beyond about 20 eV a real band often breaks up into satellites. Levels that DFT puts deeper than 40 eV only keep DFT's energies, and are marked so. A level's make-up is Löwdin's, in the free atoms' orbitals. Each spin has levels of its own, which only roughly stand for the ion's multiplets.", "dipole_and_polarisability": "ωB97M-V without its VV10 term, in PySCF, with all electrons in x2c-TZVPPall and diffuse functions. The polarisability is the electronic part alone, from the dipole in small static fields."}, "checks_against_measurements": ["On 1 measured peak cross section of a transition metal's compound, BEB on Hartree–Fock's levels is off by 0.30 Å² (2.0%), but that is too few to judge. BEB on G₀W₀'s levels is off by 9.7%.", "The rates, and the cross sections away from the peak, aren't checked.", "On 23 measured first photoelectron bands of transition metals' compounds (mostly closed shells), G₀W₀ is off by a mean of 0.25 eV (2.6%) and at most 0.7 eV, which passes the limit of 5% that was set beforehand. Their deeper levels aren't checked.", "On 16 measured polarisabilities (of hydrides, halides, three metallocenes and OsO4), ωB97M-V is off by a mean of 0.31 Å³ (3.6%), which passes the limit of 6% that was set beforehand, as do its trends. It had no case like this one, so this counts as unchecked."], "vertical_ionisation_energy_eV": {"ωB97M-V": 5.53, "PBE0-D3(BJ)": 5.57, "r²SCAN-D4": 5.67, "B2GP-PLYP-D3(BJ)": 5.51}, "Hartree–Fock_orbitals_[binding_eV,kinetic_eV,electrons]": [[6.2, 27.7, 1, "moved to the ionisation energy"], [8.6, 32.9, 2], [9.1, 28.5, 2], [9.4, 29.0, 3], [9.7, 28.8, 1], [12.3, 55.1, 2], [12.8, 56.1, 2], [14.0, 28.3, 2], [14.4, 36.6, 8], [15.1, 33.6, 8], [15.3, 29.0, 2], [17.0, 50.2, 2], [19.3, 26.0, 4], [20.2, 35.6, 8], [26.3, 41.2, 8], [31.9, 39.1, 4], [33.8, 72.6, 2], [42.5, 44.0, 1], [43.9, 42.5, 5], [80.0, 33.0, 2], [305.7, 435.9, 20], [557.7, 794.4, 2]], "BEB_cross_section_Å²": {"8 eV": 0.728, "10 eV": 1.79, "12 eV": 3.53, "15 eV": 6.16, "20 eV": 11.7, "30 eV": 19.9, "50 eV": 26.6, "70 eV": 28.0, "100 eV": 27.2, "200 eV": 21.6, "500 eV": 12.7, "1000 eV": 7.69}, "its_peak": {"eV": 73, "Å²": 28.1}, "BEB_rate_coefficient_for_Maxwellian_electrons_m³_per_s": {"kT = 2 eV": {"value": 2.4e-15, "with_the_methods'_highest_and_lowest_ionisation_energies": [2.3e-15, 2.5e-15]}, "kT = 3 eV": {"value": 1.1e-14, "with_the_methods'_highest_and_lowest_ionisation_energies": [1.1e-14, 1.1e-14]}, "kT = 5 eV": {"value": 5.1e-14, "with_the_methods'_highest_and_lowest_ionisation_energies": [5e-14, 5.1e-14]}, "kT = 10 eV": {"value": 2.2e-13, "with_the_methods'_highest_and_lowest_ionisation_energies": [2.1e-13, 2.2e-13]}}, "on_G₀W₀'s_levels": {"G₀W₀_levels_[binding_eV,kinetic_eV,electrons,make-up]": [[5.4, 28.1, 1, "72% Hf 5d"], [8.4, 37.1, 2, "80% C 2p"], [8.9, 30.1, 2, "94% C 2p"], [9.2, 30.8, 3, "83% C 2p"], [9.4, 30.7, 1, "88% C 2p"], [10.8, 55.7, 2, "88% O 2p"], [11.2, 54.8, 2, "78% O 2p"], [13.0, 34.5, 5, "81% C 2p"], [13.0, 36.9, 5, "78% C 2p"], [13.7, 30.6, 2, "74% C 2p"], [13.7, 34.8, 8, "70% C 2p, 26% H 1s"], [15.4, 48.7, 2, "58% O 2p"], [17.5, 26.5, 4, "56% C 2p, 30% H 1s"], [17.9, 36.4, 8, "48% C 2p, 25% C 2s"], [22.5, 41.9, 8, "54% C 2s, 29% C 2p"], [26.8, 40.1, 4, "61% C 2s, 23% C 2p"], [28.8, 72.6, 2, "70% O 2s"], [38.7, 43.0, 2, "96% Hf 5p"], [39.3, 42.8, 2, "96% Hf 5p"], [40.1, 42.5, 2, "95% Hf 5p", "DFT's"], [72.0, 33.5, 2, "96% Hf 5s", "DFT's"], [279.7, 435.4, 20, "99% C 1s", "DFT's"], [521.7, 793.9, 2, "100% O 1s", "DFT's"]], "BEB_cross_section_Å²": {"8 eV": 0.794, "10 eV": 2.02, "12 eV": 3.94, "15 eV": 7.61, "20 eV": 14.2, "30 eV": 23.6, "50 eV": 30.8, "70 eV": 32.1, "100 eV": 30.9, "200 eV": 24.3, "500 eV": 14.2, "1000 eV": 8.57}, "its_peak": {"eV": 70, "Å²": 32.1}, "BEB_rate_coefficient_for_Maxwellian_electrons_m³_per_s": {"kT = 2 eV": 2.8e-15, "kT = 3 eV": 1.3e-14, "kT = 5 eV": 6.1e-14, "kT = 10 eV": 2.6e-13}, "agreement": "Its first level, at 5.40 eV, is 2% below ωB97M-V's vertical ionisation energy without its spin–orbit shift. Its peak is 14% above that on Hartree–Fock's levels, and its rate at kT = 3 eV is 17% above theirs."}, "in_ωB97M-V": {"dipole_moment_D": 1.29, "mean_polarisability_Å³": 21.5}, "atoms_in_ωB97X-D3(BJ)_Å": "Hf 0.000 0.000 0.000; C 2.276 1.066 0.095; C 1.734 1.144 1.396; C 0.580 1.977 1.356; C 0.439 2.436 0.015; C 1.469 1.854 -0.771; H 3.143 0.477 -0.206; H 2.109 0.623 2.278; H -0.030 2.274 2.208; H -0.331 3.117 -0.344; H 1.641 2.017 -1.835; C -2.334 -0.904 -0.023; C -1.666 -1.435 -1.149; C -1.349 -0.361 -2.032; C -1.866 0.832 -1.449; C -2.450 0.502 -0.200; H -2.673 -1.470 0.845; H -1.383 -2.478 -1.285; H -0.879 -0.449 -3.011; H -1.806 1.828 -1.884; H -2.926 1.197 0.492; O 0.720 -1.723 0.668; H 1.527 -1.972 1.119", "run_times": ["ωB97X-D3(BJ) relaxations of a neutral species, with its vibrations, and its single points in four functionals and with spin–orbit coupling, and its ions at that structure, its Hartree–Fock orbitals and its dipole in small fields, in PySCF (23 atoms): 1,813 s on 16 vCPUs (AMD EPYC).", "ωB97X-D3(BJ) single points of a neutral and its cation, with the neutral's Hartree–Fock orbitals and G0W0 levels, in PySCF (23 atoms): 513 s on 16 vCPUs (Intel Xeon)."]}